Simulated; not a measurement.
{"formula": "Cs2CaCdI6", "space_group": "P-3m1", "property": "relaxed structure and formation energy", "method": {"name": "r²SCAN+rVV10", "program": "our DFT code"}, "notes": ["A learned potential took the relaxation's first steps, and DFT finished it. No distortion of lower symmetry was looked for, except any that an order of spins or orbitals brings, so the crystal may be unstable against one.", "The values with spin–orbit coupling rest on a further run, with no atom moved. All the others leave it out. In our tests on six compounds, our DFT code and VASP differed by 0.01 eV per atom on average in the coupling's effect on the formation energy.", "The hull is built from a list of measured and predicted phases of these elements, in the same method. Most of those were relaxed by a learned potential and then loosely by DFT, which in a few left the potential's cell as it was.", "The formation energy is relative to bcc Cs, fcc Ca, hcp Cd and solid I₂.", "Our list of phases has no other structure of this formula, so none was compared.", "The gap of a halide in r²SCAN+rVV10 is typically 25 to 35% too narrow, by our tests.", "With spin–orbit coupling a gap in r²SCAN+rVV10 is usually too narrow, so it needn't be nearer the real one than the gap without."], "values": {"formation_energy_eV_per_atom": -1.502, "energy_above_hull_meV_per_atom": 7, "cohesive_energy_eV_per_atom": 2.88, "band_gap_eV": 2.68, "gap_is_direct": true, "least_direct_gap_eV": 2.68, "density_g_per_cm3": 4.57, "volume_Å3_per_atom": 42.89, "magnetic_order": "none", "formation_energy_with_spin_orbit_eV_per_atom": -1.487, "band_gap_with_spin_orbit_eV": 2.49, "least_direct_gap_with_spin_orbit_eV": 2.56, "dimensions_of_bonding": 3, "is_polar": false, "nearest_neighbours_Å": {"Cd–I": 3.0, "Ca–I": 3.08, "Cs–I": 4.15}, "neighbours": {"Cs": "12 I (6 at 4.15, 3 at 4.18 and 3 at 4.39 Å) [CsI₁₂ anticuboctahedron]", "Ca": "6 I at 3.08 Å [CaI₆ octahedron]", "Cd": "6 I at 3.00 Å [CdI₆ octahedron]", "I": "1 Cd at 3.00 Å, 1 Ca at 3.08 Å and 4 Cs (2 at 4.15, 1 at 4.18 and 1 at 4.39 Å)"}, "shortest_distances_of_other_pairs_Å": {"Ca–Cd": 3.59}, "lowest_mixture_of_other_formulas": [{"formula": "CsCaI3", "space_group": "Pnma", "share_of_atoms": 0.5, "formation_energy_eV_per_atom": -1.859, "structure_is_from": "the Materials Project"}, {"formula": "Cs2CdI4", "space_group": "P2_1/m", "share_of_atoms": 0.35, "formation_energy_eV_per_atom": -1.352, "structure_is_from": "the Materials Project"}, {"formula": "CdI2", "space_group": "P6_3mc", "share_of_atoms": 0.15, "formation_energy_eV_per_atom": -0.71, "structure_is_from": "the Materials Project"}], "energy_above_that_mixture_meV_per_atom": 7}, "structure": {"cell": {"a": 8.308, "c": 7.176}, "sites": [["Cs", "2d", "1/3", "2/3", 0.2574], ["Ca", "1a", 0, 0, 0], ["Cd", "1b", 0, 0, 0.5], ["I", "6i", 0.1706, 0.8294, 0.7402]], "relaxed_in": "r²SCAN+rVV10", "before_relaxation": {"source": "a calculated one from the Alexandria database", "space_group": "P-3m1", "cell": {"a": 8.52, "c": 7.446}, "sites": [["Cs", "2d", "1/3", "2/3", 0.2735], ["Ca", "1a", 0, 0, 0], ["Cd", "1b", 0, 0, 0.5], ["I", "6i", 0.1666, 0.8334, 0.7403]]}}, "notes_on_the_results": {"notes": ["Through its 6 I, Ca shares faces with 2 Cd. Through its 6 I, Cd shares faces with 2 Ca. That count leaves out Cs.", "No moments survive from a start with parallel spins.", "The band gap is direct, at Γ."], "on_the_method": {"known_error": "On compounds with a large volume per atom in our tests, it missed measured formation enthalpies by 0.06 eV per atom and volumes by 1.7% on average. Its competing phases and elements may have used any of our builds. Put on one zero, their energies agreed within 0.13 meV per atom in nine of ten, but about one magnetic run in fifty ended in another state."}}, "run_times": {"relaxation_and_ground_state": ["The learned potential PET-MAD, first guess at the structure, which DFT may not use (10 atoms): 14 s on 4 vCPUs (AMD EPYC).", "Our DFT code, r²SCAN+rVV10 single point, 2 runs (10 atoms): 20 s (18 k-points) and 27 s (36 k-points, spin-polarised) on 4 vCPUs (Intel Xeon).", "Our DFT code, r²SCAN+rVV10 relaxation (10 atoms, 36 k-points, 6 steps): 44 s on 4 vCPUs (Intel Xeon).", "Our DFT code, r²SCAN+rVV10 relaxation (10 atoms, 150 k-points, 2 steps): 8 s on 16 vCPUs (Intel Xeon).", "Our DFT code, r²SCAN+rVV10 single point with band energies (10 atoms, 36 k-points, bands at 50 k-points): 7 s on 16 vCPUs (AMD EPYC).", "Our DFT code, r²SCAN+rVV10 single point with band energies (10 atoms, 36 k-points, bands at 4 k-points): 18 s on 4 vCPUs (Intel Xeon).", "Our DFT code, r²SCAN+rVV10+SOC single point with band energies, 2 runs (10 atoms, 18 k-points): 17 s (bands at 7 k-points) and 24 s (with a search for the band edges over many further k-points) on 16 vCPUs (Intel Xeon).", "Together these used 23 vCPU-minutes."]}}